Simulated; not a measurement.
{"formula": "DyCrO4", "space_group": "I4_122", "property": "orbital make-up of the electronic states", "method": {"name": "r²SCAN+U (U = 1 eV on Cr), with Löwdin's projections of the states", "program": "our DFT code", "known_error": "In our tests on eleven compounds of Cr to Ni, VASP's U, which acts on other orbitals than our DFT code's, gave the d states 1 to 9 points more of the valence edge, in one made the lowest empty state another band's, and moved the d states' centre up by up to 0.4 eV and the anion's p down by up to 0.6 in the five where those were compared, while another choice of orbitals often changes a share by 10 to 60% of itself."}, "notes": ["Our DFT code projects the states on free atoms' orbitals, made orthogonal by Löwdin's method, and our own script averages over energy, so counts and shares are approximate.", "A shell's centre is the mean energy of the middle 80% of its filled states, over all its element's atoms, and its marks are the means around their 10% and 90% points. Its count includes its share of the bonds, so a formally empty shell has one too.", "What a shell has below the lowest energy that is counted, as in the 2s bands of N, O and F, is left out, so its count can be short.", "Energies are from the valence-band top, and states are counted down to −12 eV. A shell may have gaps between its marks, so its centre is a mean and needn't be a level. Weight in a distant band can pull a mark far out, and the centre too.", "The U lowers the filled states of the shell that it acts on and raises the empty ones, so these figures depend on its size.", "The shares of the highest filled and the lowest empty state are means over any states that are degenerate with them. Those within 0.3 eV can differ, since a flatter band nearby can outweigh that state.", "The rest of the states lies in shells that aren't named, such as most elements' outer s, or in no orbital, as between the atoms. Most metals' empty p shells aren't projected on, so their neighbours' counts and shares take in part of that weight.", "The d shell of Dy is wide enough to take in part of the neighbours' states, so its weight in the filled states can be too high.", "The remaining notes are on the crystal's structure and ground state.", "Dy is calculated as trivalent, with its 4f electrons held in the core, so their moment and levels are left out. Its PAW file is pslibrary's, regenerated with an added f projector that was set by agreement with VASP.", "r²SCAN+U can choose the wrong magnetic order, or give one to a crystal that really has none.", "With a U, an order of the d orbitals can distort a crystal far more than it really does."], "caution": "The crystal's structure or ground state is in some doubt; see the notes after the results.", "structure": {"cell": {"a": 7.106, "c": 6.232}, "sites": [["Dy", "4a", 0, 0, 0], ["Cr", "4b", 0, 0, 0.5], ["O", "16g", 0.005, 0.6829, 0.9243]], "relaxed_in": "r²SCAN+U (U = 1 eV on Cr)", "starting_structure": "a measured one from the Crystallography Open Database"}, "values": {"filled_shells": {"Dy 5d": {"electrons_per_atom": 1.1, "centre_eV": -4.68, "lower_mark_eV": -6.1, "upper_mark_eV": -2.8}, "Cr 3d": {"electrons_per_atom": 3.9, "centre_eV": -4.98, "lower_mark_eV": -6.2, "upper_mark_eV": -1.3}, "O 2p": {"electrons_per_atom": 4.8, "centre_eV": -4.08, "lower_mark_eV": -5.9, "upper_mark_eV": -2.5}}, "shares_within_0.3_eV_of_the_valence_band_top_percent": {"Cr 3d": 48, "O 2p": 44, "Dy 5d": 3, "the rest": 5}, "shares_within_0.3_eV_of_the_conduction_band_bottom_percent": {"Cr 3d": 55, "O 2p": 36, "Dy 5d": 5, "the rest": 4}, "shares_of_the_highest_filled_state_percent": {"O 2p": 49, "Cr 3d": 45, "Dy 5d": 2, "the rest": 4}, "shares_of_the_lowest_empty_state_percent": {"Cr 3d": 57, "O 2p": 31, "Dy 5d": 8, "the rest": 3}, "other_spins_edge_below_the_valence_band_top_eV": 2.1, "other_spins_edge_above_the_conduction_band_bottom_eV": 0.65, "top_and_bottom_have_opposite_spins": false}, "ground_state": {"method": "r²SCAN+U", "program": "our DFT code", "energy_above_hull_meV_per_atom": 0, "magnetic_order_without_4f_moments": "ferromagnetic"}, "notes_on_the_results": {"notes": ["The remaining notes are on the crystal's structure and ground state.", "The crystal's structure is within 0.1 Å of space group I4_1/amd.", "The crystal's relaxation began in space group Imma with 12 atoms in the primitive cell, and didn't keep that symmetry.", "The electrons with a U may settle in several states, and this is the lowest that a search found in this cell.", "In our tests on oxides of tetravalent or pentavalent Cr, so narrow a gap in r²SCAN with a U was typically a quarter of HSE06's. So it may be several times too narrow, though the only one that we could set against measurement was too wide."]}, "run_times": {"this_property": ["Our DFT code, r²SCAN+U single point with density of states (12 atoms, 6×6×6 k-mesh, 12×12×12 k-mesh for the density of states, spin-polarised): 72 s on 16 vCPUs (AMD EPYC)."]}}